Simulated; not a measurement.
{"formula": "CdZnSn2Sb4", "space_group": "I-4", "property": "band gap under pressure", "method": {"name": "r²SCAN+rVV10, from cells of slightly less and more volume with the shape and atoms relaxed, at 0 K", "program": "dft", "known_error": "In our tests of r²SCAN on nine mostly stiff crystals without moments, the gap's dE/d ln V was on average 1.0 eV from the measured one and its dE/dP 7 meV per GPa, though a soft crystal's error per GPa can be many times that."}, "caution": "Some of these results are doubtful; see the notes after them.", "structure": {"cell": {"a": 6.396, "c": 12.789}, "sites": [["Cd", "2a", 0, 0, 0], ["Zn", "2c", 0, 0.5, 0.25], ["Sn", "2b", 0, 0, 0.5], ["Sn", "2d", 0, 0.5, 0.75], ["Sb", "8g", 0.2356, 0.2611, 0.1294]], "relaxed_in": "r²SCAN+rVV10", "starting_structure": "a calculated one from the Open Quantum Materials Database"}, "values": {"gap_slope_with_pressure_meV_per_GPa": null, "gap_slope_with_log_volume_eV": null, "least_direct_gap_slope_with_log_volume_eV": null, "hydrostatic_bulk_modulus_GPa": 47.2}, "ground_state": {"method": "r²SCAN+rVV10", "program": "dft", "energy_above_hull_meV_per_atom": 4, "band_gap_eV": 0.06, "band_gap_with_spin_orbit_eV": 0.0, "magnetic_order": "none"}, "notes_on_the_results": {"notes": ["With 1% less and more volume (steps of 0.01 in ln V), and the shape and atoms relaxed, the pressure changes by +0.48 and −0.46 GPa, which is a bulk modulus of 47.2 GPa. Each 1% of volume changes a by 0.34% and c by 0.32%.", "The r²SCAN+rVV10 gap falls under 0.05 eV, which counts as none, when stretched, so no slope is given. From the squeezed cell to the stretched one, the conduction bands begin 0.100, 0.055 and 0.011 eV above the top of the valence bands.", "Spin–orbit coupling closes the gap in r²SCAN+rVV10, so these values, which leave it out, may be far off.", "The remaining notes are on the crystal's structure and ground state.", "In r²SCAN+rVV10, a gap as narrow as this crystal's is often half the real one, or less."]}, "run_times": {"this_property": ["r²SCAN+rVV10 relaxation in a fixed cell, 5 runs (8 atoms, 432 k-points): from 38 s (1 step) to 93 s (3 steps) on 16 vCPUs, summing to 4.7 min.", "r²SCAN+rVV10 single point with band energies, 3 runs (8 atoms, 200 k-points): from 20 s (bands at 146 k-points) to 45 s (bands at 126 k-points) on 16 vCPUs (AMD EPYC), summing to 1.7 min.", "Together these used 1.7 vCPU-hours."]}}